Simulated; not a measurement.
{"formula": "MgAlF5·2H2O", "space_group": "Imma", "property": "effective masses", "method": {"name": "r²SCAN without spin–orbit coupling or phonons, as the bare bands' conductivity masses, averaged over each edge's carriers at 300 K", "program": "The DFT code and BoltzTraP2 26.3.1", "known_error": "We have no test on bands as narrow as its holes', whose masses depend strongly on the functional, and whose real carriers often hop as small polarons, while in our tests the electrons' masses of 12 semiconductors were 8% off HSE06's."}, "notes": ["A carrier's mass is the harmonic mean over directions.", "The distance to the next band is the least at one k-point, among the states within 0.1 eV of the edge.", "Coordinates of k are in the reciprocal axes of the conventional cell.", "The remaining notes are on the crystal's structure and ground state.", "The gap in r²SCAN is typically 20 to 30% too narrow, by our tests."], "structure": {"cell": {"a": 7.101, "b": 10.251, "c": 6.545}, "sites": [["Mg", "4a", 0, 0, 0], ["Al", "4c", 0.25, 0.25, 0.25], ["O", "8h", 0, 0.0722, 0.7062], ["H", "16j", 0.1081, 0.0927, 0.6216], ["F", "4e", 0, 0.25, 0.324], ["F", "16j", 0.2044, 0.1259, 0.0625]], "relaxed_in": "r²SCAN", "starting_structure": "a measured one from the Crystallography Open Database"}, "values": {"electron_mass_mₑ": 0.56, "electron_masses_by_direction_mₑ": {"along a": 0.53, "along c": 0.56, "along b": 0.58}, "electron_density_of_states_mass_mₑ": 0.55, "effective_density_of_conduction_states_at_300_K_per_cm3": 1e+19, "conduction_bottom_at": "Γ", "distance_to_the_next_conduction_band_eV": 3.51, "hole_mass_mₑ": 8.9, "hole_masses_by_direction_mₑ": {"along b": 3.8, "along c": 23, "along a": 34}, "hole_density_of_states_mass_mₑ": 12, "effective_density_of_valence_states_at_300_K_per_cm3": 1e+21, "valence_top_at": "zone-boundary point k = (0, 1, 0)", "distance_to_the_next_valence_band_eV": 0.05}, "ground_state": {"method": "r²SCAN", "program": "dft", "energy_above_hull_meV_per_atom": 0, "magnetic_order": "none"}, "run_times": {"this_property": ["r²SCAN single point with band energies, 5 runs (26 atoms, 48 k-points): from 7 s (bands at 48 k-points) to 20 s (bands at 320 k-points) on 16 vCPUs (AMD EPYC), summing to 61 s.", "BoltzTraP2, band interpolation and Boltzmann transport (26 atoms, 4 bands, 375 irreducible k-points): 6 s on 4 vCPUs (AMD EPYC).", "Together these used 17 vCPU-minutes."]}}